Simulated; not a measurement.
{"formula": "Ag3ZnIn", "space_group": "P-1", "property": "relaxed structure and formation energy", "method": {"name": "r²SCAN", "program": "dft", "known_error": "On alloys and other crystals with few anions or none in our tests, it missed measured formation enthalpies by 0.05 eV per atom and volumes by 1.5% on average. Its competing phases and elements may have used any of our builds. Put on one zero, their energies agreed within 0.13 meV per atom in nine of ten, but about one magnetic run in fifty ended in another state."}, "notes": ["The hull is built from a list of measured and predicted phases of these elements, in the same method. Most of those were relaxed by a learned potential and then loosely by DFT, which in a few left the potential's cell as it was.", "In our tests the cohesive energies of 22 transition metals missed by 0.4 eV per atom on average, and a compound carries its elements' errors in proportion.", "The states at the Fermi level are averaged over about 0.1 eV.", "A label such as Ag1 counts that element's sites, in the structure's order.", "The formation energy is relative to fcc Ag, hcp Zn and tetragonal In."], "caution": "Some of these results are doubtful; see the notes after them.", "values": {"formation_energy_eV_per_atom": -0.015, "energy_above_hull_meV_per_atom": 40, "cohesive_energy_eV_per_atom": 2.51, "band_gap_eV": 0.0, "states_at_fermi_level_per_eV_per_atom": 0.22, "unenhanced_sommerfeld_coefficient_mJ_per_K2_per_mol_of_atoms": 0.51, "density_g_per_cm3": 9.49, "volume_Å3_per_atom": 17.63, "magnetic_order": "none", "dimensions_of_bonding": 3, "is_polar": false, "nearest_neighbours_Å": {"Ag–Zn": 2.65, "Ag–In": 2.82}, "neighbours": {"Ag1": "2 Zn at 2.68 and 2.69 Å, 7 Ag at 2.86 to 3.26 Å and 3 In (1 at 2.87, 1 at 2.89 and 1 at 3.29 Å)", "Ag2": "2 Zn at 2.65 and 2.68 Å, 3 In (1 at 2.82, 1 at 2.87 and 1 at 3.10 Å) and 7 Ag at 2.86 to 3.26 Å", "Ag3": "2 Zn at 2.74 and 2.75 Å, 7 Ag at 2.95 to 3.10 Å and 4 In at 2.98 to 3.29 Å", "Zn1": "6 Ag (2 at 2.65, 2 at 2.68 and 2 at 2.74 Å) and 2 In at 2.85 Å", "Zn2": "6 Ag (2 at 2.68, 2 at 2.69 and 2 at 2.75 Å) and 2 In at 2.90 Å", "In": "10 Ag at 2.82 to 3.29 Å, 2 Zn at 2.85 and 2.90 Å and 1 In at 3.12 Å"}, "shortest_distances_of_other_pairs_Å": {"Zn–Zn": 3.23}, "lowest_mixture_of_other_formulas": [{"formula": "Ag3In", "space_group": "Pmmn", "share_of_atoms": 0.526, "formation_energy_eV_per_atom": -0.054, "structure_is_by_analogy": true}, {"formula": "Ag6Zn7", "space_group": "R-3m", "share_of_atoms": 0.371, "formation_energy_eV_per_atom": -0.052, "structure_is_from": "Alexandria"}, {"formula": "AgIn2", "space_group": "Fm-3m", "share_of_atoms": 0.103, "formation_energy_eV_per_atom": -0.066, "structure_is_by_analogy": true}], "energy_above_that_mixture_meV_per_atom": 40}, "structure": {"cell": {"a": 5.481, "b": 6.464, "c": 5.445, "alpha": 107.07, "beta": 85.08, "gamma": 107.05}, "sites": [["Ag", "2i", 0.1831, 0.3855, 0.3687], ["Ag", "2i", 0.1815, 0.8885, 0.3636], ["Ag", "2i", 0.373, 0.7943, 0.7999], ["Zn", "1a", 0, 0, 0], ["Zn", "1c", 0, 0.5, 0], ["In", "2i", 0.395, 0.2851, 0.7736]], "relaxed_in": "r²SCAN", "before_relaxation": {"source": "a calculated one from the Alexandria database", "space_group": "P-1", "cell": {"a": 5.192, "b": 5.908, "c": 6.48, "alpha": 102.56, "beta": 98.25, "gamma": 105.06}, "sites": [["Ag", "2i", 0.1945, 0.3958, 0.3821], ["Ag", "2i", 0.1979, 0.8962, 0.3826], ["Ag", "2i", 0.3857, 0.7945, 0.8038], ["Zn", "1a", 0, 0, 0], ["Zn", "1c", 0, 0.5, 0], ["In", "2i", 0.387, 0.2892, 0.7847]]}}, "notes_on_the_results": {"notes": ["DFT reaches this structure both by itself and after a learned potential has taken the relaxation's first steps. No distortion of lower symmetry was looked for, except any that an order of spins or orbitals brings, so the crystal may be unstable against one.", "The crystal's relaxation moved far from the starting structure.", "The AgIn₂ in the mixture lies 19 meV per atom below a measured form, which is in space group I4/mcm (COD 1509415).", "No lower state came from starting with parallel spins."]}, "run_times": {"relaxation_and_ground_state": ["The learned potential PET-MAD, first guess at the structure, which DFT may not use (10 atoms): 18 s on 4 vCPUs (AMD EPYC).", "r²SCAN single point, 2 runs (10 atoms, 60 k-points, spin-polarised): 23 to 24 s each on 4 vCPUs (Intel Xeon).", "r²SCAN single point, 4 runs (10 atoms): from 8 s (200 k-points, light settings) to 16 s (200 k-points, spin-polarised, light settings) on 16 vCPUs, summing to 47 s.", "r²SCAN relaxation, 6 runs (10 atoms): from 6 s (96 k-points, 5 steps) to 63 s (486 k-points, 9 steps) on 16 vCPUs, summing to 2.5 min.", "r²SCAN single point with band energies (10 atoms, 245 k-points, bands at 580 k-points): 21 s on 16 vCPUs (Intel Xeon).", "Together these used 62 vCPU-minutes."]}}